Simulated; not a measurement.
{"material": "amorphous Hf₀.₆Si₀.₄O₂ on GaP", "family": "amorphous insulators on silicon, germanium and other cubic channels", "design": {"channel": "GaP", "host": "Hf", "guest": "Si", "share": 0.4, "nitrogen": 0}, "what": "one cell of amorphous Hf₀.₆Si₀.₄O₂", "formula": "Hf21O70Si14", "method": "Quenched from the melt with the learned potential PET-MAD, which also gave the vibrations, and relaxed with its cell in r²SCAN (our DFT code). The gap with vibrations is from one snapshot, so its difference from the gap at rest is noisy. A gap is at Γ. It passes over one filled level for every 20 anions, and up to as many empty ones that are spread over fewer than ten atoms. The optical permittivity is from r²SCAN in VASP.", "check_against_measurements": {"summary": "This method failed its check, against internal photoemission from one group on 12 channels and photoemission from seven groups on silicon. Between channels, a change in the insulator's conduction edge over the channel's valence edge was 0.68 eV off (root mean square), where 0.5 was allowed and predicting no change gives 0.70. A change of insulator was 0.69 eV off for electrons, against 0.64, and 0.87 for holes, against 0.92. Without silica, both were about twice as far off as predicting no change. Against internal photoemission, the conduction edges of insulators other than silica lay 0.5 eV too low on silicon, on average, and 0.5 eV too high on germanium. Barriers for holes were 0.7 eV too high on average, and Al₂O₃'s and HfO₂'s on silicon 0.9 to 2.3 eV too high. Nine of the alloy channels weren't compared, SiGe among them. The channel's gap, which the barrier for electrons subtracts, is unchecked, as are the density, the permittivity and the bonds.", "properties": {}}, "caveats": ["By our own rule, a cell is partly crystallised if its cations' strongest Bragg peak is over half a perfect crystal's. Glassy ones have 0.15 to 0.4 of it, and some lie between.", "The hybrid's gaps of these glasses can miss those of real films by about 2 eV either way. Silica's is 9.9 eV against a measured 8.9 (Afanas'ev and Stesmans, 2000)."], "quench_ps": 14.1, "partly_crystallised": false, "density_g_cm3": 5.302, "optical_permittivity_zz": 2.909, "gap_ev": {"r2scan": 4.88, "hse06": 5.983, "dielectric_dependent_pbe0": 7.649, "dielectric_dependent_pbe0_with_vibrations": 7.41}, "cations": {"Hf": {"anions_around": 5.667, "median_bond_angstrom": 2.054}, "Si": {"anions_around": 4.0, "median_bond_angstrom": 1.629}}, "largest_force_left_ev_angstrom": 0.055, "structure_from_learned_potential": {"lattice_angstrom": [[11.782, 0.0, 0.0], [0.0, 11.782, 0.0], [0.0, 0.0, 11.782]], "sites_fractional": [["Hf", 0.0892, 0.1335, 0.9145], ["O", 0.7428, 0.5607, 0.6824], ["O", 0.3734, 0.1646, 0.093], ["Hf", 0.0657, 0.2871, 0.6131], ["O", 0.4061, 0.0445, 0.618], ["O", 0.551, 0.8698, 0.0095], ["O", 0.3818, 0.7018, 0.4472], ["O", 0.2784, 0.1491, 0.8862], ["O", 0.809, 0.0275, 0.7253], ["O", 0.7336, 0.9185, 0.5687], ["O", 0.473, 0.2536, 0.9041], ["O", 0.3583, 0.2613, 0.6876], ["O", 0.3106, 0.8791, 0.8755], ["O", 0.1673, 0.2934, 0.4679], ["Si", 0.0267, 0.4011, 0.8213], ["Hf", 0.0958, 0.1305, 0.3852], ["Si", 0.3578, 0.2284, 0.9709], ["O", 0.2967, 0.4748, 0.4187], ["Hf", 0.8414, 0.2647, 0.4587], ["Si", 0.7367, 0.1697, 0.0383], ["O", 0.1975, 0.9471, 0.7014], ["Hf", 0.1384, 0.3394, 0.0961], ["Hf", 0.3818, 0.8552, 0.0207], ["O", 0.743, 0.1265, 0.4127], ["O", 0.7851, 0.3288, 0.2587], ["O", 0.5554, 0.2303, 0.5571], ["O", 0.7884, 0.2148, 0.6098], ["Si", 0.5124, 0.3048, 0.4535], ["O", 0.6444, 0.2017, 0.1454], ["O", 0.0816, 0.5589, 0.3563], ["O", 0.7543, 0.8235, 0.0343], ["O", 0.6552, 0.9514, 0.2001], ["Hf", 0.2802, 0.1139, 0.7056], ["Hf", 0.6637, 0.6948, 0.9717], ["O", 0.314, 0.9095, 0.4102], ["Si", 0.6083, 0.564, 0.7245], ["O", 0.3166, 0.9556, 0.1371], ["O", 0.4464, 0.0741, 0.279], ["O", 0.2222, 0.3567, 0.2595], ["Si", 0.2673, 0.3421, 0.3888], ["Hf", 0.8696, 0.6364, 0.7675], ["O", 0.9579, 0.2147, 0.3109], ["Hf", 0.155, 0.5997, 0.7483], ["Hf", 0.6168, 0.0711, 0.3081], ["Si", 0.5416, 0.5496, 0.2066], ["Si", 0.9009, 0.2718, 0.199], ["O", 0.9285, 0.1319, 0.8906], ["Hf", 0.3761, 0.0548, 0.4545], ["O", 0.1299, 0.7587, 0.8006], ["O", 0.9624, 0.9033, 0.6112], ["Si", 0.6509, 0.3151, 0.2261], ["Si", 0.6692, 0.9241, 0.0658], ["Hf", 0.3987, 0.5664, 0.5338], ["Hf", 0.5162, 0.274, 0.7411], ["O", 0.9581, 0.3952, 0.5156], ["O", 0.5789, 0.2653, 0.3346], ["O", 0.208, 0.0835, 0.5275], ["O", 0.5957, 0.5848, 0.328], ["O", 0.242, 0.7253, 0.285], ["O", 0.3801, 0.2626, 0.4201], ["O", 0.5538, 0.0231, 0.4554], ["O", 0.5788, 0.6472, 0.8285], ["O", 0.2838, 0.5861, 0.6445], ["O", 0.9984, 0.5341, 0.844], ["O", 0.9329, 0.3237, 0.7523], ["O", 0.0027, 0.6199, 0.6403], ["O", 0.4034, 0.5358, 0.1987], ["O", 0.5925, 0.4226, 0.1738], ["Si", 0.1818, 0.883, 0.8244], ["O", 0.8272, 0.795, 0.7442], ["O", 0.3027, 0.3519, 0.0105], ["O", 0.7296, 0.3951, 0.4654], ["O", 0.0773, 0.3334, 0.9284], ["O", 0.1685, 0.7712, 0.4967], ["O", 0.7947, 0.6161, 0.9153], ["O", 0.9809, 0.3681, 0.1499], ["O", 0.5883, 0.6244, 0.1018], ["O", 0.3599, 0.6964, 0.0368], ["O", 0.5566, 0.6099, 0.6008], ["O", 0.6315, 0.1492, 0.742], ["O", 0.1842, 0.5232, 0.1109], ["O", 0.2507, 0.5517, 0.8757], ["O", 0.2417, 0.1163, 0.2894], ["Hf", 0.9759, 0.5598, 0.4842], ["Hf", 0.1109, 0.9213, 0.5472], ["O", 0.9854, 0.1713, 0.5198], ["O", 0.1168, 0.1761, 0.7331], ["O", 0.1216, 0.4184, 0.7171], ["O", 0.1094, 0.9666, 0.9044], ["Hf", 0.2257, 0.5599, 0.2738], ["O", 0.8548, 0.1776, 0.111], ["Hf", 0.6765, 0.5479, 0.4726], ["Hf", 0.8115, 0.1879, 0.7879], ["Si", 0.3358, 0.0786, 0.1936], ["Hf", 0.3229, 0.5352, 0.0183], ["O", 0.5623, 0.4361, 0.7414], ["O", 0.5086, 0.4372, 0.479], ["O", 0.8262, 0.6165, 0.4479], ["O", 0.7335, 0.251, 0.9308], ["Hf", 0.6747, 0.0802, 0.5833], ["O", 0.0578, 0.9753, 0.396], ["O", 0.1261, 0.1765, 0.0766], ["Si", 0.8345, 0.9067, 0.6624], ["Si", 0.2745, 0.7788, 0.407], ["O", 0.702, 0.0424, 0.0038]]}, "structure_after_r2scan": {"lattice_angstrom": [[11.876, 0.072, -0.035], [0.072, 11.911, -0.296], [-0.035, -0.296, 11.658]], "sites_fractional": [["Hf", 0.1012, 0.1408, 0.911], ["O", 0.7341, 0.5643, 0.6758], ["O", 0.3759, 0.1739, 0.0933], ["Hf", 0.0683, 0.2888, 0.6149], ["O", 0.4117, 0.046, 0.6078], ["O", 0.5569, 0.8605, 0.0054], ["O", 0.3491, 0.6779, 0.4202], ["O", 0.2888, 0.1526, 0.8826], ["O", 0.8336, 0.0213, 0.768], ["O", 0.7304, 0.9349, 0.5947], ["O", 0.4784, 0.2615, 0.9088], ["O", 0.3648, 0.2617, 0.6921], ["O", 0.3127, 0.8725, 0.8666], ["O", 0.1677, 0.2892, 0.4673], ["Si", 0.028, 0.4101, 0.8231], ["Hf", 0.0956, 0.1297, 0.379], ["Si", 0.3626, 0.2362, 0.9721], ["O", 0.296, 0.4662, 0.4261], ["Hf", 0.8408, 0.2556, 0.4654], ["Si", 0.7371, 0.1581, 0.0396], ["O", 0.1998, 0.9542, 0.6984], ["Hf", 0.1354, 0.3497, 0.0996], ["Hf", 0.3878, 0.8505, 0.0105], ["O", 0.7391, 0.126, 0.4081], ["O", 0.7801, 0.3278, 0.2565], ["O", 0.5538, 0.2352, 0.5573], ["O", 0.793, 0.1978, 0.6135], ["Si", 0.5077, 0.3046, 0.4539], ["O", 0.6428, 0.1933, 0.1453], ["O", 0.0902, 0.5559, 0.3694], ["O", 0.7585, 0.8125, 0.0355], ["O", 0.6583, 0.9475, 0.1972], ["Hf", 0.2876, 0.1163, 0.6996], ["Hf", 0.6621, 0.6856, 0.9793], ["O", 0.3329, 0.8986, 0.3917], ["Si", 0.6019, 0.569, 0.7251], ["O", 0.3214, 0.9623, 0.1189], ["O", 0.4466, 0.0751, 0.2703], ["O", 0.2216, 0.3517, 0.2591], ["Si", 0.2653, 0.3375, 0.3884], ["Hf", 0.8649, 0.6357, 0.7656], ["O", 0.9541, 0.2134, 0.3133], ["Hf", 0.1529, 0.6048, 0.7494], ["Hf", 0.6157, 0.0729, 0.2998], ["Si", 0.5407, 0.5434, 0.2105], ["Si", 0.8971, 0.268, 0.2011], ["O", 0.9433, 0.1612, 0.9005], ["Hf", 0.375, 0.0493, 0.4415], ["O", 0.1284, 0.7671, 0.7909], ["O", 0.9551, 0.9055, 0.6122], ["Si", 0.6471, 0.3111, 0.2258], ["Si", 0.6745, 0.9158, 0.062], ["Hf", 0.3941, 0.5689, 0.5312], ["Hf", 0.5203, 0.2796, 0.7454], ["O", 0.9569, 0.3882, 0.5158], ["O", 0.5765, 0.2654, 0.3344], ["O", 0.212, 0.0813, 0.5204], ["O", 0.5912, 0.5751, 0.337], ["O", 0.2149, 0.7322, 0.2728], ["O", 0.3787, 0.2597, 0.4184], ["O", 0.5526, 0.0236, 0.4443], ["O", 0.5738, 0.6538, 0.8324], ["O", 0.2839, 0.5911, 0.6469], ["O", 0.9963, 0.5427, 0.8443], ["O", 0.9376, 0.3283, 0.7517], ["O", 0.9982, 0.6151, 0.6391], ["O", 0.4029, 0.5382, 0.201], ["O", 0.5852, 0.414, 0.1736], ["Si", 0.1844, 0.8882, 0.8181], ["O", 0.8279, 0.793, 0.7455], ["O", 0.3039, 0.3586, 0.0104], ["O", 0.7287, 0.3849, 0.4753], ["O", 0.0826, 0.3499, 0.9303], ["O", 0.1703, 0.7934, 0.4946], ["O", 0.7869, 0.606, 0.9087], ["O", 0.9769, 0.361, 0.1547], ["O", 0.5925, 0.615, 0.1095], ["O", 0.3666, 0.697, 0.0396], ["O", 0.5471, 0.614, 0.6036], ["O", 0.6319, 0.1506, 0.7394], ["O", 0.1855, 0.5266, 0.123], ["O", 0.2388, 0.5617, 0.8835], ["O", 0.2436, 0.1117, 0.2853], ["Hf", 0.9718, 0.5489, 0.4829], ["Hf", 0.0999, 0.9351, 0.5482], ["O", 0.9908, 0.1674, 0.521], ["O", 0.1255, 0.1807, 0.7301], ["O", 0.1226, 0.4235, 0.718], ["O", 0.1147, 0.9748, 0.9019], ["Hf", 0.2337, 0.5677, 0.2879], ["O", 0.8533, 0.1679, 0.1146], ["Hf", 0.6766, 0.5377, 0.4811], ["Hf", 0.8201, 0.1846, 0.7928], ["Si", 0.3372, 0.0835, 0.1839], ["Hf", 0.3169, 0.5387, 0.0237], ["O", 0.5621, 0.4418, 0.7433], ["O", 0.5056, 0.4358, 0.4844], ["O", 0.822, 0.6013, 0.4451], ["O", 0.7312, 0.2385, 0.9354], ["Hf", 0.6605, 0.0847, 0.577], ["O", 0.0579, 0.9776, 0.3899], ["O", 0.1383, 0.1874, 0.0737], ["Si", 0.836, 0.912, 0.6811], ["Si", 0.2631, 0.7845, 0.3931], ["O", 0.7068, 0.0304, 0.0016]]}, "run_times": ["r²SCAN and HSE06 on the channel's crystal in our DFT code (8 atoms): 15 s on 16 vCPUs (AMD EPYC).", "melt, quench and vibrations of the glass with PET-MAD, 6 runs (105 atoms): 1,187 to 1,259 s each on 4 vCPUs (Intel Xeon).", "r²SCAN relaxation of the glass in our DFT code, 6 runs (105 atoms): 178 to 429 s each on 16 vCPUs (AMD EPYC, Intel Xeon).", "levels of the glass in our DFT code, once with HSE06 and twice with dielectric-dependent PBE0, 6 runs (105 atoms): 356 to 573 s each on 16 vCPUs (AMD EPYC, Intel Xeon).", "melt and quench of the insulator on the channel with PET-MAD, 10 runs (220 atoms): 977 to 1,707 s each on 16 vCPUs (AMD EPYC).", "r²SCAN relaxation of the stack in our DFT code, 10 runs (220 atoms): 236 to 488 s each on 16 vCPUs (Intel Xeon)."]}